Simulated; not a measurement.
{"formula": "Bi2NpMoO8", "space_group": "Cmmm", "property": "refractive index and optical absorption", "method": {"name": "r²SCAN by independent particles, moved to HSE06's gap, without excitons, local fields, phonons or spin–orbit coupling", "program": "dft", "known_error": "We have no test on magnets, and in our tests on 54 other crystals with direct gaps over 1.2 eV, it missed the refractive index measured below the gap by 3% on average."}, "notes": ["Spin–orbit coupling, which is left out, splits a partly filled f shell, and may change the gap and this spectrum markedly.", "The onsets share the error of HSE06's gap. We have no test on such magnets, and in our tests on four magnetic dioxides of actinides HSE06 missed the measured gap by 0.3 eV on average.", "The remaining notes are on the crystal's structure and ground state.", "A partly filled 5f shell has several states in r²SCAN, and a calculation can end in one that is up to 0.1 eV per atom above the lowest, with another gap and another ranking of the magnetic orders.", "The ground state's moments on neptunium are the spins alone, without the orbital moments that spin–orbit coupling brings. The real moments on neptunium, and their order, may be quite different, or they may vanish.", "r²SCAN puts the filled 5f levels of neptunium too high and the empty ones too low, so the real gap may be much wider than r²SCAN's, as it was by 1.5 to 2 eV in our tests of three dioxides.", "r²SCAN can choose the wrong magnetic order, or give one to a crystal that really has none."], "caution": "Some of these results are doubtful; see the notes after them.", "structure": {"cell": {"a": 7.305, "b": 7.289, "c": 6.749}, "sites": [["Bi", "4k", 0, 0, 0.2561], ["Np", "2b", 0.5, 0, 0], ["Mo", "2c", 0.5, 0, 0.5], ["O", "4g", 0.1967, 0, 0], ["O", "4h", 0.246, 0, 0.5], ["O", "8n", 0, 0.323, 0.2781]], "relaxed_in": "r²SCAN", "starting_structure": "a calculated one from the Alexandria database"}, "values": {"refractive_index_at_long_wavelengths": 2.62, "electronic_permittivity": 6.85, "refractive_index_at_589_nm": 2.84, "refractive_index_at_589_nm_by_polarisation": {"along a": 2.87, "along b": 2.81, "along c": 2.87}, "birefringence_at_long_wavelengths": 0.108, "birefringence_at_589_nm": 0.062, "abbe_number": null, "onset_of_direct_absorption_at_1_per_μm_eV": 1.54, "onset_above_band_gap_eV": 0.04, "onset_of_direct_absorption_at_10_per_μm_eV": 2.22, "direct_absorption_at_589_nm_per_μm": 6.6, "efficiency_of_an_ideal_solar_cell_0.5_μm_thick_by_direct_absorption_percent": 30.1}, "ground_state": {"method": "r²SCAN", "program": "dft", "energy_above_hull_meV_per_atom": 178, "magnetic_order": "antiferromagnetic"}, "notes_on_the_results": {"notes": ["Every transition is moved up by 1.10 eV, which makes the least direct gap 1.52 eV, as in HSE06. That is also its band gap, to within 0.02 eV.", "The transition across r²SCAN's least direct gap is forbidden or nearly so: its Kane energy 2|p|²/m is under 0.01 eV. The first transition at that point whose mean Kane energy is 1 eV or more lies 0.63 eV higher.", "Some polarisation reaches 1 per μm at 1.52 eV, and at 1.86 eV all of them do, a spread of 0.34 eV. By axis, it is first reached at 1.86 eV along a, 1.52 eV along b and 1.83 eV along c.", "Up to 9 eV, the mean ε₂, smoothed by 0.1 eV, has peaks of 4.1 at 2.9 eV, 5.1 at 3.6 eV, 7.8 at 5.5 eV and 5.9 at 7.9 eV.", "Light of 589 nm lies above the direct gap, so the index there is the real part of a complex one, which we haven't tested and which can change fast with the wavelength. The mean index doesn't rise from 656 nm to 486, where it is 2.98 and 2.82, so it has no Abbe number.", "Sunlight (AM1.5G) offers 28.7 mA/cm² above the band gap of 1.51 eV, of which a film 500 nm thick on a mirror, with no reflection at its front, absorbs 27.1. With only the radiative loss of a perfect absorber with that gap, a film's efficiency would be 30.1%. That is as uncertain as the absorption near the edge.", "The shift exceeds the gap that it corrects, so the strength of the absorption near the edge is uncertain. Where that absorption is strong, the index is uncertain too, even at long wavelengths. In a magnet one shift for all transitions is crude, and those within an ion's own shell, which colour many such crystals, are missing. Its magnetic order, with its orbitals, has less symmetry than the given structure, and so adds to any difference between polarisations. Domains, or warmth, would average that part out. With Bi and Np, spin–orbit coupling could lower the edge by anything from almost nothing to about 1.2 eV, and no value from this spectrum is corrected for that. If p, d or f levels of Bi and Np form a band edge, spin–orbit coupling mixes them, which can brighten a weak or forbidden transition, though not one that parity forbids, and can shrink the spread between polarisations. r²SCAN misplaces the f levels of Np, so the transitions from or to them are unreliable.", "The order of its spins splits polarisations that the given structure makes alike, so the spread of the onsets is unsure, and the birefringence may owe something to that order.", "The remaining notes are on the crystal's structure and ground state.", "Against the structure on which the magnetic orders were first compared, the lowest one's relaxation strains the crystal by up to 2.1% and shifts atoms by up to 0.11 Å."]}, "run_times": {"this_property": ["HSE06 single point with band energies, 2 runs (24 atoms, 24 k-points, bands at 4 k-points, spin-polarised): 8.1 to 8.4 min each on 16 vCPUs (Intel Xeon).", "PBEsol+U single point, 2 runs (24 atoms, 8 k-points, spin-polarised): 20 to 66 s each on 4 vCPUs (Intel Xeon).", "PBEsol+U single point (24 atoms, 8 k-points, spin-polarised): 83 s on 16 vCPUs (Intel Xeon).", "PBEsol+U search for the lowest filling of the orbitals (24 atoms, 8 k-points, spin-polarised, light settings): 4.5 min on 4 vCPUs (Intel Xeon).", "r²SCAN single point with independent-particle optics, 2 runs (24 atoms, 128 k-points, spin-polarised): 7.2 min (1 k-point for the optics, 62 empty bands) and 33 min (110 empty bands, k·p interpolation between the k-points) on 16 vCPUs (Intel Xeon).", "Together these used 16 vCPU-hours."]}}